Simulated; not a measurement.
{"formula": "V3O7", "space_group": "Pmmn", "property": "band gap and magnetic moments under pressure", "method": {"name": "r²SCAN+U+rVV10 (U = 1 eV on V), from cells of slightly less and more volume with the shape and atoms relaxed, at 0 K", "program": "dft", "known_error": "In our tests of r²SCAN on nine mostly stiff crystals without moments, the gap's dE/d ln V was on average 1.0 eV from the measured one and its dE/dP 7 meV per GPa, though a soft crystal's error per GPa can be many times that, and those tests say nothing of a magnet's slopes."}, "notes": ["The remaining notes are on the crystal's structure and ground state.", "r²SCAN+U+rVV10 can choose the wrong magnetic order, or give one to a crystal that really has none.", "A U can give moments to a compound with one d electron that really has none, as it does the metal SrVO₃, and VO₂, whose ions really pair."], "caution": "Some of these results are doubtful; see the notes after them.", "values": {"gap_slope_with_pressure_meV_per_GPa": -17.2, "gap_slope_with_log_volume_eV": 0.85, "least_direct_gap_slope_with_log_volume_eV": 0.79, "log_moment_slope_with_log_volume": 0.07, "hydrostatic_bulk_modulus_GPa": 49.2}, "structure": {"origin_choice": 2, "cell": {"a": 5.393, "b": 10.659, "c": 4.196}, "sites": [["V", "2a", 0.25, 0.25, 0.119], ["V", "4e", 0.25, 0.5234, 0.8878], ["O", "2a", 0.25, 0.25, 0.4977], ["O", "4e", 0.25, 0.5294, 0.5128], ["O", "8g", 0.0206, 0.1144, 0.9989]], "relaxed_in": "r²SCAN+U+rVV10 (U = 1 eV on V)", "starting_structure": "a calculated one from the Alexandria database"}, "ground_state": {"method": "r²SCAN+U+rVV10", "program": "dft", "energy_above_hull_meV_per_atom": 40, "band_gap_eV": 0.94, "magnetic_order": "ferromagnetic", "kind_of_order_is_decided_in_this_method": false}, "notes_on_the_results": {"notes": ["With 2% less and more volume (steps of 0.02 in ln V), and the shape and atoms relaxed, in the same magnetic order, the pressure changes by +1.11 and −0.85 GPa, which is a bulk modulus of 49.2 GPa. Each 1% of volume changes a by −0.09%, b by 0.01% and c by 1.09%.", "The r²SCAN+U+rVV10 gap changes by −19 meV when squeezed and by +14 meV when stretched, so dE/d ln V is 0.85 eV and dE/dP is −17.2 meV per GPa.", "The least direct gap changes by −18 meV when squeezed and by +14 meV when stretched, so its dE/d ln V is 0.79 eV and its dE/dP is −16.1 meV per GPa.", "The integral of the spin density's size, which is 0.14 μB per atom, changes by −0.16% when squeezed and by +0.12% when stretched, so d ln m/d ln V is 0.07. The net moment doesn't change.", "A slope of under 1 eV in the volume is within the method's error, so even its sign is unsure.", "The remaining notes are on the crystal's structure and ground state.", "Another structure of this formula, one from the Materials Project in space group C2/c, lies 36 meV per atom below the crystal.", "The magnetic order is undecided, since the lowest states are too close to rank with confidence."]}, "run_times": {"this_property": ["r²SCAN+U+rVV10 relaxation in a fixed cell, 6 runs (20 atoms, 168 k-points, spin-polarised): from 22 s (1 step) to 46 s (6 steps) on 16 vCPUs (AMD EPYC), summing to 3.6 min.", "r²SCAN+U+rVV10 single point with band energies, 3 runs (20 atoms, 168 k-points, bands at 39 k-points, spin-polarised): 16 to 21 s each on 16 vCPUs (AMD EPYC), summing to 55 s.", "Together these used 73 vCPU-minutes."]}}